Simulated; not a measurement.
{"material": "amorphous Ge₃₃Te₃₅Se₃₂", "nominal_atomic_percent": {"Ge": 33.0, "Se": 32.0, "Te": 35.0}, "how_its_cells_were_made": "A learned potential (a NEP) cooled 6 melts of about 100 atoms (starting temperature 1200 K) at 0.7 K/ps, under 0.3 GPa, and another, PET-MAD, annealed them. VASP, in r²SCAN+rVV10 without spin, then relaxed each glass's atoms and volume at 0 K. The melts were cooled under a load, which was chosen to bring six trial glasses near their measured densities. So fast a quench leaves more disorder than a real glass has, and the composition may really crystallise or unmix.", "cell": "Number 4 of 6. One cell's values scatter about the glass's.", "atoms_in_the_cell": {"Ge": 33, "Se": 32, "Te": 35}, "structure": {"method": "A learned potential's quench, last relaxed in r²SCAN+rVV10 by our DFT code.", "cubic_cell_side_angstrom": 14.751, "positions_angstrom": {"Ge": [[4.27, 10.5, 13.32], [11.81, 0.31, 4.13], [10.86, 5.19, 0.75], [12.15, 6.47, 5.82], [2.84, 11.0, 8.78], [7.99, 8.6, 12.41], [11.11, 10.72, 10.49], [10.96, 1.6, 0.78], [8.82, 4.93, 12.09], [8.61, 12.59, 8.49], [7.61, 12.13, 11.62], [3.41, 4.91, 3.53], [8.11, 1.82, 11.82], [3.04, 7.92, 6.72], [1.27, 9.27, 14.57], [4.83, 1.88, 8.88], [4.9, 4.96, 6.97], [9.12, 2.32, 2.25], [14.59, 12.72, 13.97], [1.13, 0.47, 11.68], [2.71, 10.98, 5.17], [12.5, 10.11, 1.18], [2.53, 2.67, 1.04], [8.39, 10.89, 0.44], [4.05, 8.56, 2.31], [1.44, 12.91, 10.84], [7.93, 14.33, 0.28], [5.29, 8.38, 5.67], [2.38, 5.62, 14.49], [2.86, 14.08, 2.84], [5.01, 1.14, 5.71], [3.13, 1.77, 12.27], [13.95, 12.69, 2.81]], "Se": [[11.74, 3.4, 14.25], [11.58, 3.67, 8.14], [4.24, 10.71, 3.33], [6.5, 12.87, 9.52], [6.2, 9.98, 11.61], [4.93, 0.81, 11.0], [5.2, 6.88, 3.59], [14.55, 0.33, 13.65], [14.0, 6.52, 7.36], [5.63, 9.31, 0.62], [9.1, 4.71, 2.28], [7.07, 1.54, 1.36], [2.6, 5.54, 6.59], [5.18, 4.2, 9.18], [9.86, 3.28, 10.82], [11.9, 12.71, 4.22], [4.25, 4.41, 1.14], [14.64, 11.5, 11.94], [3.64, 12.0, 10.81], [1.27, 9.17, 5.64], [14.0, 10.19, 3.0], [0.67, 3.89, 0.34], [9.32, 10.35, 9.01], [4.29, 11.45, 6.95], [2.72, 8.58, 12.83], [12.85, 1.12, 2.13], [8.96, 12.83, 1.8], [10.07, 6.41, 13.59], [6.35, 6.78, 7.15], [3.63, 0.99, 14.48], [7.21, 3.7, 13.22], [0.9, 12.4, 8.57]], "Te": [[12.23, 12.51, 0.23], [12.21, 13.1, 10.42], [9.94, 0.26, 13.5], [7.47, 10.33, 5.59], [6.04, 13.35, 13.58], [10.03, 14.52, 9.5], [12.8, 6.77, 9.58], [9.61, 1.59, 4.68], [7.4, 7.4, 14.66], [8.81, 12.72, 5.93], [14.69, 1.49, 9.63], [13.68, 3.24, 6.78], [1.84, 11.76, 0.63], [8.92, 7.85, 5.09], [6.9, 1.11, 7.49], [13.54, 8.79, 13.89], [10.22, 10.03, 12.93], [10.1, 9.21, 1.68], [13.37, 0.57, 6.17], [1.26, 13.08, 4.86], [5.6, 3.61, 4.77], [1.92, 1.8, 3.39], [13.87, 3.44, 11.41], [11.49, 8.83, 4.98], [12.85, 6.53, 1.8], [5.28, 14.0, 4.06], [3.25, 4.37, 12.07], [13.21, 4.88, 3.98], [8.22, 6.88, 10.49], [2.89, 1.32, 7.21], [13.28, 9.49, 9.62], [2.66, 8.46, 9.25], [0.76, 5.54, 10.96], [1.66, 7.68, 1.94], [10.02, 5.47, 6.91]]}}, "density": {"method": "The volume that VASP's r²SCAN+rVV10 gave after the learned potential's quench.", "known_error": "It was about 4% under the measured density in 32 chalcogenide glasses and films.", "g_per_cm3": 4.86}, "thermal_conductivity": {"method": "Calculated by the harmonic theory of Allen and Feldman, in r²SCAN+rVV10 without spin, by our plane-wave PAW DFT code. That relaxed the cell's atoms again at its volume, to 0.003 eV/Å, and found its force constants by perturbation theory, at 300 eV and Γ. They were interpolated to 4×4×4 wavevectors, with the long-ranged forces of the Born charges. A mode's diffusivity sums its couplings to the others by the heat flux, and we gave that sum's delta function a Gaussian's standard deviation of 0.33 meV, which is four spacings of the lower half of the modes. The modes have Bose–Einstein statistics, and the structure is frozen at every temperature. Anharmonicity, the long free paths of sound waves, any electrons' heat and a film's interfaces are left out.", "known_error": "It usually reads low, and it failed its check on changes. For about 35 chalcogenide glasses and films at room temperature, it gave a median of about 0.75 of the measured value, and 0.6 to 1.15 for eight in ten. Most bulk selenides read about 0.7, as did Ge₂Sb₂Te₅, the best-measured film, while one laboratory's films and two Te-rich glasses mostly read high. It followed the changes among bulk Ge–Ga–Se glasses, but among like tellurides it did worse than assuming none. Other temperatures are unchecked, and many such glasses soften or crystallise below 600 K.", "at_300_k_w_per_m_k": 0.131, "along_x_y_and_z_at_300_k_w_per_m_k": [0.093, 0.157, 0.144], "by_temperature_w_per_m_k": {"100 K": 0.121, "150 K": 0.127, "200 K": 0.129, "250 K": 0.131, "300 K": 0.131, "400 K": 0.132, "500 K": 0.132, "600 K": 0.133}}, "dielectric_response": {"method": "Perturbation theory in r²SCAN+rVV10 by our DFT code, on one shifted k-point, with the ions' part from the harmonic modes at Γ. One soft mode can dominate that part in a cell.", "known_error": "These weren't checked against measurements, and defect levels in a quenched cell's gap can inflate them. In 99 chalcogenide cells the electronic constant was a median 6% above that of a method in VASP, and the static one 9%. In this cell, the program warned that the k-points may be too few for this response.", "electronic_dielectric_constant": 10.7, "static_dielectric_constant": 16.7, "mean_born_charges_e": {"Ge": 2.2, "Se": -1.6, "Te": -0.61}}, "run_times": ["r²SCAN+rVV10 relaxation, perturbation theory with a field and Allen–Feldman sums in our DFT code (100 atoms): 1,357 s on 16 vCPUs (AMD EPYC)."]}